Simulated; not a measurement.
{"formula": "ZrPt2Ag", "space_group": "I4/mmm", "property": "relaxed structure and formation energy", "method": {"name": "r²SCAN", "program": "our DFT code", "known_error": "On alloys and other crystals with few anions or none in our tests, it missed measured formation enthalpies by 0.05 eV per atom and volumes by 1.5% on average. Its competing phases and elements may have used any of our builds. Put on one zero, their energies agreed within 0.13 meV per atom in nine of ten, but about one magnetic run in fifty ended in another state."}, "notes": ["A learned potential took the relaxation's first steps, and DFT finished it. No distortion of lower symmetry was looked for, except any that an order of spins or orbitals brings, so the crystal may be unstable against one.", "The values with spin–orbit coupling rest on a further run, with no atom moved. All the others leave it out. In our tests on six compounds, our DFT code and VASP differed by 0.01 eV per atom on average in the coupling's effect on the formation energy.", "The hull is built from a list of measured and predicted phases of these elements, in the same method. Most of those were relaxed by a learned potential and then loosely by DFT, which in a few left the potential's cell as it was.", "In our tests the cohesive energies of 22 transition metals missed by 0.4 eV per atom on average, and a compound carries its elements' errors in proportion.", "The states at the Fermi level are averaged over about 0.1 eV.", "The formation energy is relative to ω-Zr (lower in r²SCAN than its usual form), fcc Pt and fcc Ag.", "Our list of phases has no other structure of this formula, so none was compared."], "values": {"formation_energy_eV_per_atom": -0.802, "energy_above_hull_meV_per_atom": 63, "cohesive_energy_eV_per_atom": 5.78, "band_gap_eV": 0.0, "states_at_fermi_level_per_eV_per_atom": 0.36, "unenhanced_sommerfeld_coefficient_mJ_per_K2_per_mol_of_atoms": 0.84, "density_g_per_cm3": 14.56, "volume_Å3_per_atom": 16.8, "magnetic_order": "none", "formation_energy_with_spin_orbit_eV_per_atom": -0.778, "band_gap_with_spin_orbit_eV": 0.0, "states_at_fermi_level_with_spin_orbit_per_eV_per_atom": 0.37, "dimensions_of_bonding": 3, "is_polar": false, "nearest_neighbours_Å": {"Pt–Ag": 2.86, "Zr–Pt": 2.86}, "neighbours": {"Zr": "8 Pt at 2.86 Å and 4 Ag at 2.91 Å [cuboctahedron]", "Pt": "4 Zr at 2.86 Å, 4 Ag at 2.86 Å and 4 Pt at 2.91 Å [cuboctahedron]", "Ag": "8 Pt at 2.86 Å and 4 Zr at 2.91 Å [cuboctahedron]"}, "lowest_mixture_of_other_formulas": [{"formula": "Zr7Pt10", "space_group": "Cmce", "share_of_atoms": 0.386, "formation_energy_eV_per_atom": -1.187, "structure_is_from": "the Materials Project"}, {"formula": "ZrPt3", "space_group": "P6_3/mmc", "share_of_atoms": 0.364, "formation_energy_eV_per_atom": -1.119, "structure_is_from": "the Materials Project"}, {"formula": "Ag", "share_of_atoms": 0.25}], "energy_above_that_mixture_meV_per_atom": 63}, "structure": {"cell": {"a": 4.112, "c": 7.949}, "sites": [["Zr", "2a", 0, 0, 0], ["Pt", "4d", 0, 0.5, 0.25], ["Ag", "2b", 0, 0, 0.5]], "relaxed_in": "r²SCAN", "before_relaxation": {"source": "a calculated one from the Alexandria database", "space_group": "I4/mmm", "cell": {"a": 4.137, "c": 8.03}, "sites": [["Zr", "2a", 0, 0, 0], ["Pt", "4d", 0, 0.5, 0.25], ["Ag", "2b", 0, 0, 0.5]]}}, "notes_on_the_results": {"notes": ["No lower state came from starting with parallel or opposed spins."]}, "run_times": {"relaxation_and_ground_state": ["The learned potential PET-MAD, first guess at the structure, which DFT may not use (4 atoms): 11 s on 4 vCPUs (Intel Xeon).", "Our DFT code, r²SCAN single point, 8 runs: from 4 s (4 atoms, 432 k-points, light settings) to 14 s (8 atoms, 216 k-points, spin-polarised, light settings) on 4 vCPUs (AMD EPYC), summing to 57 s.", "Our DFT code, r²SCAN single point (8 atoms, 300 k-points, spin-polarised, light settings): 9 s on 16 vCPUs (AMD EPYC).", "Our DFT code, r²SCAN relaxation (4 atoms, 600 k-points, 5 steps): 9 s on 4 vCPUs (AMD EPYC).", "Our DFT code, r²SCAN relaxation (4 atoms, 3,456 k-points, 6 steps): 48 s on 16 vCPUs (Intel Xeon).", "Our DFT code, r²SCAN single point with band energies (4 atoms, 800 k-points, bands at 301 k-points): 10 s on 4 vCPUs (AMD EPYC).", "Our DFT code, r²SCAN single point with density of states (4 atoms, 2,025 k-points): 12 s on 4 vCPUs (AMD EPYC).", "Our DFT code, r²SCAN+SOC single point with density of states (4 atoms, 2,025 k-points): 11 s on 16 vCPUs (Intel Xeon).", "Together these used 25 vCPU-minutes."]}}